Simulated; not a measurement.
{"material": "amorphous Tm₀.₉Ta₀.₁O₁.₆ on GaN", "family": "amorphous insulators on GaN and silicon carbide", "design": {"channel": "GaN", "host": "Tm", "guest": "Ta", "share": 0.1, "nitrogen": 0}, "what": "one cell of amorphous Tm₀.₉Ta₀.₁O₁.₆", "formula": "Ta4Tm34O61", "method": "Quenched from the melt with the learned potential PET-MAD, which also gave the vibrations, and relaxed with its cell in r²SCAN (our DFT code). The gap with vibrations is from one snapshot, so its difference from the gap at rest is noisy. A gap is at Γ. It passes over one filled level for every 20 anions, and up to as many empty ones that are spread over fewer than ten atoms. The optical permittivity is from r²SCAN in VASP.", "check_against_measurements": {"summary": "Barriers for holes were compared with 18 photoemission values from three groups, mostly of simple oxides on GaN. A change of insulator within one group's values was 0.63 eV off, against 1.03 eV for predicting no change, but among the metal oxides alone it was hardly better than predicting no change. Barriers for electrons failed the same check (1.6 eV off, no better than no change), and oxynitrides, the interface's own dipole and the other properties are unchecked.", "properties": {"barrier for holes": {"bar": "missed, with an error in a change of 0.63 eV, where 0.5 was allowed and predicting no change gives 1.03", "least_change_taken_as_resolved": "0.65 eV"}}, "failed": {"barrier for electrons": "an error in a change of 1.63 eV, against a bar of 0.50 and 1.60 for predicting no change"}}, "known_limit": "Against 12 measured cases on GaN and SiC, ten of this method's conduction edges were within about 0.8 eV, as often high as low. MgO's was about 3 eV too low, and that of an oxide of Al and Ti 1.5 eV too high. So a change in the barrier for electrons between insulators was no better than predicting none. Where our DFT code holds a lanthanide's 4f shell in the core, it uses pslibrary's PAW files with an added f projector. That projector was set by agreement with VASP, so a repeat in VASP isn't wholly independent.", "caveats": ["The learned potential treated Tm as Lu. DFT has Tm with its 4f shell in the core, so the edges leave out any 4f levels.", "By our own rule, a cell is partly crystallised if its cations' strongest Bragg peak is over half a perfect crystal's. Glassy ones have 0.15 to 0.4 of it, and some lie between.", "The hybrid's gaps of these glasses can miss those of real films by about 2 eV either way. Silica's is 9.9 eV against a measured 8.9 (Afanas'ev and Stesmans, 2000), and MgO's barriers on GaN are 2.3 eV for holes and 0.1 for electrons, against a measured 1.2 and 2.8 (Supardan and colleagues, 2019)."], "quench_ps": 14.1, "partly_crystallised": false, "density_g_cm3": 8.655, "optical_permittivity_zz": 3.684, "gap_ev": {"r2scan": 4.167, "hse06": 5.183, "dielectric_dependent_pbe0": 6.119, "dielectric_dependent_pbe0_with_vibrations": 6.016}, "cations": {"Ta": {"anions_around": 5.5, "median_bond_angstrom": 1.961}, "Tm": {"anions_around": 6.118, "median_bond_angstrom": 2.237}}, "largest_force_left_ev_angstrom": 0.041, "structure_from_learned_potential": {"lattice_angstrom": [[11.192, 0.0, 0.0], [0.0, 11.192, 0.0], [0.0, 0.0, 11.192]], "sites_fractional": [["O", 0.4195, 0.4824, 0.6918], ["Tm", 0.9762, 0.0099, 0.9143], ["O", 0.6593, 0.4965, 0.5971], ["O", 0.2479, 0.5245, 0.8855], ["Tm", 0.7591, 0.2124, 0.1149], ["Tm", 0.4513, 0.5946, 0.2877], ["O", 0.7832, 0.0279, 0.6404], ["Tm", 0.1249, 0.1795, 0.1462], ["O", 0.5189, 0.7068, 0.4206], ["O", 0.4195, 0.1443, 0.3441], ["Tm", 0.604, 0.4564, 0.0899], ["O", 0.2649, 0.9248, 0.4854], ["O", 0.7315, 0.0938, 0.259], ["O", 0.7505, 0.3096, 0.3965], ["O", 0.8979, 0.5357, 0.8967], ["Tm", 0.9747, 0.7038, 0.847], ["Tm", 0.8021, 0.5013, 0.3062], ["Tm", 0.9934, 0.2918, 0.3857], ["O", 0.3079, 0.9556, 0.7796], ["Tm", 0.3784, 0.3042, 0.2549], ["O", 0.0714, 0.721, 0.3219], ["O", 0.1278, 0.3769, 0.6915], ["Tm", 0.7244, 0.9386, 0.0045], ["Ta", 0.7559, 0.3681, 0.5594], ["O", 0.8452, 0.6822, 0.694], ["O", 0.5391, 0.2039, 0.8158], ["O", 0.6285, 0.9398, 0.839], ["O", 0.6169, 0.8568, 0.1475], ["O", 0.7883, 0.401, 0.1154], ["Tm", 0.2236, 0.5439, 0.6631], ["Tm", 0.9718, 0.6764, 0.5269], ["O", 0.8582, 0.8628, 0.8651], ["Tm", 0.4552, 0.8792, 0.465], ["O", 0.8185, 0.1212, 0.9377], ["O", 0.9447, 0.2093, 0.2015], ["O", 0.1816, 0.2662, 0.3152], ["O", 0.123, 0.0266, 0.2821], ["O", 0.629, 0.2321, 0.5852], ["O", 0.5483, 0.2811, 0.1485], ["Tm", 0.1928, 0.8393, 0.6645], ["Tm", 0.4572, 0.562, 0.8798], ["Tm", 0.7517, 0.5276, 0.785], ["Ta", 0.2474, 0.9356, 0.9449], ["O", 0.0982, 0.6745, 0.7073], ["O", 0.8055, 0.6448, 0.4324], ["O", 0.6125, 0.9544, 0.3982], ["Tm", 0.4704, 0.8491, 0.7849], ["O", 0.098, 0.1784, 0.5386], ["Tm", 0.9623, 0.4649, 0.0599], ["Tm", 0.7144, 0.1545, 0.7758], ["O", 0.1353, 0.564, 0.4986], ["O", 0.6165, 0.0878, 0.0529], ["O", 0.3002, 0.2369, 0.0903], ["O", 0.225, 0.471, 0.1191], ["O", 0.9936, 0.4569, 0.2664], ["O", 0.2209, 0.8448, 0.0914], ["O", 0.8035, 0.6559, 0.1853], ["Tm", 0.9683, 0.0394, 0.591], ["Tm", 0.4658, 0.295, 0.6743], ["O", 0.3477, 0.7211, 0.6495], ["O", 0.3484, 0.4611, 0.3564], ["O", 0.6156, 0.5135, 0.2722], ["Ta", 0.1716, 0.2232, 0.6998], ["O", 0.3166, 0.1999, 0.604], ["O", 0.7937, 0.3287, 0.7222], ["Tm", 0.7091, 0.1113, 0.4524], ["O", 0.0207, 0.8635, 0.5744], ["Tm", 0.7389, 0.8448, 0.7088], ["Tm", 0.1656, 0.5413, 0.3161], ["O", 0.1475, 0.0607, 0.9919], ["Tm", 0.9514, 0.7614, 0.1793], ["O", 0.0423, 0.6527, 0.0423], ["O", 0.3996, 0.9896, 0.012], ["O", 0.5637, 0.8398, 0.6178], ["Tm", 0.5466, 0.0339, 0.2314], ["O", 0.362, 0.7592, 0.9252], ["Tm", 0.7052, 0.7676, 0.3237], ["O", 0.8985, 0.1206, 0.4379], ["Tm", 0.4643, 0.1849, 0.9874], ["O", 0.5855, 0.6783, 0.7815], ["O", 0.908, 0.4227, 0.514], ["O", 0.4727, 0.6127, 0.0839], ["O", 0.9137, 0.9394, 0.0914], ["O", 0.6244, 0.475, 0.9045], ["Tm", 0.9184, 0.0261, 0.2698], ["Tm", 0.2112, 0.8529, 0.297], ["Tm", 0.2298, 0.6508, 0.0441], ["Tm", 0.5201, 0.6363, 0.6029], ["O", 0.1097, 0.8602, 0.8629], ["Ta", 0.2487, 0.3748, 0.9752], ["O", 0.2749, 0.2508, 0.8393], ["O", 0.0523, 0.1073, 0.7554], ["O", 0.2891, 0.6801, 0.2325], ["O", 0.0837, 0.3209, 0.0029], ["O", 0.4223, 0.3889, 0.9733], ["Tm", 0.4384, 0.8086, 0.1046], ["O", 0.8625, 0.8613, 0.3262], ["Tm", 0.2466, 0.1156, 0.4289], ["O", 0.4031, 0.8969, 0.2723]]}, "structure_after_r2scan": {"lattice_angstrom": [[11.3, 0.153, 0.208], [0.153, 11.314, -0.069], [0.208, -0.069, 11.177]], "sites_fractional": [["O", 0.4168, 0.4816, 0.6857], ["Tm", 0.9759, 0.0156, 0.9167], ["O", 0.6711, 0.5119, 0.5934], ["O", 0.2478, 0.5213, 0.8862], ["Tm", 0.7534, 0.2112, 0.1265], ["Tm", 0.4523, 0.5989, 0.2876], ["O", 0.7808, 0.0394, 0.651], ["Tm", 0.1257, 0.1815, 0.1441], ["O", 0.5264, 0.7069, 0.4204], ["O", 0.4103, 0.1503, 0.3137], ["Tm", 0.6294, 0.4736, 0.0899], ["O", 0.2619, 0.9321, 0.4859], ["O", 0.7276, 0.0899, 0.2699], ["O", 0.7177, 0.3156, 0.3977], ["O", 0.8842, 0.5555, 0.9037], ["Tm", 0.9752, 0.7118, 0.8471], ["Tm", 0.8153, 0.4859, 0.3151], ["Tm", 0.0006, 0.2811, 0.3833], ["O", 0.3077, 0.9459, 0.7809], ["Tm", 0.3726, 0.3168, 0.239], ["O", 0.0736, 0.7243, 0.3279], ["O", 0.1226, 0.384, 0.6883], ["Tm", 0.7272, 0.9382, 0.0129], ["Ta", 0.7449, 0.3696, 0.5599], ["O", 0.8477, 0.6919, 0.6953], ["O", 0.5442, 0.1688, 0.8183], ["O", 0.6279, 0.8989, 0.8634], ["O", 0.6215, 0.8472, 0.1524], ["O", 0.797, 0.3945, 0.1251], ["Tm", 0.2235, 0.5449, 0.6584], ["Tm", 0.9761, 0.6856, 0.5221], ["O", 0.864, 0.8757, 0.8613], ["Tm", 0.4496, 0.871, 0.4811], ["O", 0.8117, 0.1245, 0.9457], ["O", 0.9432, 0.2006, 0.2037], ["O", 0.1855, 0.2684, 0.309], ["O", 0.1212, 0.0296, 0.2843], ["O", 0.6266, 0.2463, 0.6067], ["O", 0.5467, 0.3105, 0.1304], ["Tm", 0.1914, 0.8442, 0.6647], ["Tm", 0.4582, 0.5486, 0.8789], ["Tm", 0.7501, 0.5388, 0.782], ["Ta", 0.2446, 0.9296, 0.9477], ["O", 0.1012, 0.6809, 0.7045], ["O", 0.8207, 0.6392, 0.427], ["O", 0.5797, 0.988, 0.4298], ["Tm", 0.4714, 0.8407, 0.793], ["O", 0.0944, 0.1808, 0.5303], ["Tm", 0.9551, 0.4824, 0.0615], ["Tm", 0.7241, 0.1784, 0.7794], ["O", 0.1295, 0.5599, 0.4985], ["O", 0.6127, 0.085, 0.0726], ["O", 0.3013, 0.2364, 0.0769], ["O", 0.2576, 0.4623, 0.1165], ["O", 0.0044, 0.4514, 0.2636], ["O", 0.2195, 0.8428, 0.096], ["O", 0.8355, 0.6341, 0.1754], ["Tm", 0.9658, 0.0454, 0.5902], ["Tm", 0.4409, 0.2878, 0.7159], ["O", 0.3449, 0.7258, 0.631], ["O", 0.3525, 0.4662, 0.3568], ["O", 0.6364, 0.5514, 0.2677], ["Ta", 0.1614, 0.2286, 0.6903], ["O", 0.3109, 0.2044, 0.5981], ["O", 0.7991, 0.3445, 0.7207], ["Tm", 0.6985, 0.1221, 0.463], ["O", 0.019, 0.8698, 0.5744], ["Tm", 0.7426, 0.8551, 0.7118], ["Tm", 0.1673, 0.5398, 0.3168], ["O", 0.1457, 0.059, 0.9935], ["Tm", 0.9612, 0.7619, 0.1805], ["O", 0.0528, 0.6521, 0.0382], ["O", 0.3995, 0.979, 0.0044], ["O", 0.5689, 0.833, 0.6257], ["Tm", 0.5446, 0.0226, 0.2479], ["O", 0.3588, 0.7504, 0.9263], ["Tm", 0.708, 0.7357, 0.3117], ["O", 0.8899, 0.1257, 0.4414], ["Tm", 0.4704, 0.1737, 0.9918], ["O", 0.5745, 0.6616, 0.7799], ["O", 0.8973, 0.4054, 0.4939], ["O", 0.4762, 0.6095, 0.0801], ["O", 0.9156, 0.9376, 0.0918], ["O", 0.6273, 0.4654, 0.902], ["Tm", 0.9133, 0.0219, 0.2747], ["Tm", 0.2131, 0.8549, 0.3009], ["Tm", 0.2382, 0.6468, 0.0461], ["Tm", 0.518, 0.6304, 0.6017], ["O", 0.1091, 0.8629, 0.8652], ["Ta", 0.2485, 0.3698, 0.9675], ["O", 0.2593, 0.2422, 0.8269], ["O", 0.0448, 0.114, 0.7519], ["O", 0.2881, 0.6776, 0.2354], ["O", 0.0861, 0.3328, 0.0057], ["O", 0.4185, 0.3589, 0.9107], ["Tm", 0.446, 0.8083, 0.0999], ["O", 0.8489, 0.8553, 0.3168], ["Tm", 0.2531, 0.1199, 0.4224], ["O", 0.4063, 0.8844, 0.2775]]}, "run_times": ["r²SCAN and HSE06 on the channel's crystal in our DFT code (4 atoms): 11 s on 16 vCPUs (Intel Xeon).", "melt, quench and vibrations of the glass with PET-MAD, 6 runs (99 atoms): 2,076 to 2,192 s each on 4 vCPUs (AMD EPYC).", "r²SCAN relaxation of the glass in our DFT code, 6 runs (99 atoms): 139 to 626 s each on 16 vCPUs (Intel Xeon).", "levels of the glass in our DFT code, once with HSE06 and twice with dielectric-dependent PBE0, 6 runs (99 atoms): 319 to 425 s each on 16 vCPUs (Intel Xeon).", "melt and quench of the insulator on the channel with PET-MAD, 10 runs (281 atoms): 775 to 2,144 s each on 16 vCPUs (AMD EPYC, Intel Xeon).", "r²SCAN relaxation of the stack in our DFT code, 10 runs (371 atoms): 350 to 1,173 s each on 16 vCPUs (AMD EPYC, Intel Xeon)."]}